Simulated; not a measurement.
{"formula": "ScFePt2", "space_group": "P4/mmm", "property": "plasma frequency and Fermi velocity", "method": {"name": "r²SCAN", "program": "The DFT code and BoltzTraP2 26.3.1", "known_error": "In our tests on 28 metals, its plasma frequencies missed the measured ones by 13% in the median and were mostly too high, most of all in the magnets Fe and FeSn, at 1.7 and 2.6 times the measured."}, "notes": ["BoltzTraP2 interpolated the bands from 405 irreducible k-points. The sums over the Fermi surface are at 300 K, without spin–orbit coupling. The plasma frequency is Drude's, unscreened. All electrons are taken to have one mean free path λ, which isn't calculated. Correlations that make electrons heavier are left out.", "These are the figures of the magnetic order that is given, and can change much with that order.", "The remaining notes are on the crystal's structure and ground state.", "r²SCAN puts the magnetic metals Cr, Fe and Co too low in energy beside many of their compounds, so one that has been made can seem unstable, most of all where that element is among its competing phases.", "r²SCAN can give a metal moments that are too large, or that the real one lacks, and can choose the wrong order."], "structure": {"cell": {"a": 4.051, "c": 3.746}, "sites": [["Sc", "1a", 0, 0, 0], ["Fe", "1c", 0.5, 0.5, 0], ["Pt", "2e", 0, 0.5, 0.5]], "relaxed_in": "r²SCAN", "starting_structure": "a calculated one from the Alexandria database"}, "values": {"plasma_frequency_eV": 4.34, "rms_fermi_velocity_1e5_m_per_s": 5.74, "resistivity_times_mean_free_path_1e-16_ohm_m2": 16.0, "lowest_plasma_frequency_eV": 3.11, "highest_plasma_frequency_eV": 6.1, "resistivity_times_mean_free_path_along_best_axis_1e-16_ohm_m2": 7.94, "resistivity_times_mean_free_path_along_worst_axis_1e-16_ohm_m2": 32.3}, "ground_state": {"method": "r²SCAN", "program": "dft", "energy_above_hull_meV_per_atom": 69, "magnetic_order": "antiferromagnetic"}, "notes_on_the_results": {"notes": ["The plasma frequency is 3.11 eV in the ab plane and 6.10 along c, with a root mean square of 4.34. On their own k-mesh, these sums have 0.34 states per eV and atom at the Fermi level.", "The resistivity times λ is 32.3 × 10⁻¹⁶ Ω m² in the ab plane and 7.94 along c, with a harmonic mean of 16.0."]}, "run_times": {"this_property": ["r²SCAN single point with band energies, 5 runs (8 atoms, 648 k-points, spin-polarised): from 6 s (bands at 74 k-points) to 57 s (bands at 320 k-points) on 16 vCPUs, summing to 2.5 min.", "BoltzTraP2, band interpolation and Boltzmann transport, 3 runs (8 atoms, 14 bands): from 15 s (74 irreducible k-points) to 22 s (405 irreducible k-points) on 4 vCPUs (AMD EPYC), summing to 53 s.", "Together these used 44 vCPU-minutes."]}}